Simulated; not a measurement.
{"formula": "Mg3ZrPd12", "space_group": "P4/mmm", "property": "plasma frequency and Fermi velocity", "method": {"name": "r²SCAN", "program": "The DFT code and BoltzTraP2 26.3.1", "known_error": "In our tests on 28 metals, its plasma frequencies missed the measured ones by 13% in the median and were mostly too high, most of all in the magnets Fe and FeSn, at 1.7 and 2.6 times the measured."}, "notes": ["BoltzTraP2 interpolated the bands from 10008 irreducible k-points. The sums over the Fermi surface are at 300 K, without spin–orbit coupling. The plasma frequency is Drude's, unscreened. All electrons are taken to have one mean free path λ, which isn't calculated. Correlations that make electrons heavier are left out."], "structure": {"cell": {"a": 3.97, "c": 15.648}, "sites": [["Mg", "1a", 0, 0, 0], ["Mg", "2g", 0, 0, 0.2466], ["Zr", "1b", 0, 0, 0.5], ["Pd", "1c", 0.5, 0.5, 0], ["Pd", "1d", 0.5, 0.5, 0.5], ["Pd", "2h", 0.5, 0.5, 0.248], ["Pd", "4i", 0, 0.5, 0.1236], ["Pd", "4i", 0, 0.5, 0.3734]], "relaxed_in": "r²SCAN", "starting_structure": "a calculated one from the Alexandria database"}, "values": {"plasma_frequency_eV": 4.05, "rms_fermi_velocity_1e5_m_per_s": 3.45, "resistivity_times_mean_free_path_1e-16_ohm_m2": 13.5, "lowest_plasma_frequency_eV": 3.08, "highest_plasma_frequency_eV": 4.46, "resistivity_times_mean_free_path_along_best_axis_1e-16_ohm_m2": 11.2, "resistivity_times_mean_free_path_along_worst_axis_1e-16_ohm_m2": 23.3}, "ground_state": {"method": "r²SCAN", "program": "dft", "energy_above_hull_meV_per_atom": 12, "magnetic_order": "none"}, "notes_on_the_results": {"notes": ["The plasma frequency is 4.46 eV in the ab plane and 3.08 along c, with a root mean square of 4.05. On their own k-mesh, these sums have 0.81 states per eV and atom at the Fermi level.", "The resistivity times λ is 11.2 × 10⁻¹⁶ Ω m² in the ab plane and 23.3 along c, with a harmonic mean of 13.5."]}, "run_times": {"this_property": ["r²SCAN single point with band energies, 35 runs (16 atoms, 196 k-points): from 10 s (bands at 44 k-points) to 43 s (bands at 626 k-points) on 16 vCPUs, summing to 17 min.", "BoltzTraP2, band interpolation and Boltzmann transport, 5 runs (16 atoms, 12 bands): from 6 s (44 irreducible k-points) to 18 s (1,377 irreducible k-points) on 4 vCPUs (Intel Xeon), summing to 48 s.", "BoltzTraP2, band interpolation and Boltzmann transport, 2 runs (16 atoms, 12 bands): 70 s (3,750 irreducible k-points) and 8.6 min (10,008 irreducible k-points) on 32 vCPUs (Intel Xeon).", "Together these used 9.7 vCPU-hours."]}}